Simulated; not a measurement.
{"material": "amorphous Al₀.₈Hf₀.₂O₀.₉₇N₀.₄₂ on GaN", "family": "amorphous insulators on GaN and silicon carbide", "design": {"channel": "GaN", "host": "Al", "guest": "Hf", "share": 0.2, "nitrogen": 0.3}, "what": "one periodic stack of amorphous Al₀.₈Hf₀.₂O₀.₉₇N₀.₄₂ and GaN(0001), with two interfaces", "formula": "Al43Ga120Hf11H18N145O58", "method": "Quenched from the melt with the learned potential PET-MAD, and partly relaxed in r²SCAN with the channel's inner planes held. The barriers use this stack's line-up, HSE06 edges for the channel, and dielectric-dependent PBE0 edges for the vibrating glass. The channel is two mirrored halves, whose backs are capped with hydrogen and face each other across a gap.", "check_against_measurements": {"summary": "Barriers for holes were compared with 18 photoemission values from three groups, mostly of simple oxides on GaN. A change of insulator within one group's values was 0.63 eV off, against 1.03 eV for predicting no change, but among the metal oxides alone it was hardly better than predicting no change. Barriers for electrons failed the same check (1.6 eV off, no better than no change), and oxynitrides, the interface's own dipole and the other properties are unchecked.", "properties": {"barrier for holes": {"bar": "missed, with an error in a change of 0.63 eV, where 0.5 was allowed and predicting no change gives 1.03", "least_change_taken_as_resolved": "0.65 eV"}}, "failed": {"barrier for electrons": "an error in a change of 1.63 eV, against a bar of 0.50 and 1.60 for predicting no change"}}, "known_limit": "Against 12 measured cases on GaN and SiC, ten of this method's conduction edges were within about 0.8 eV, as often high as low. MgO's was about 3 eV too low, and that of an oxide of Al and Ti 1.5 eV too high. So a change in the barrier for electrons between insulators was no better than predicting none.", "caveats": ["By our own rule, a cell is partly crystallised if its cations' strongest Bragg peak is over half a perfect crystal's. Glassy ones have 0.15 to 0.4 of it, and some lie between.", "The hybrid's gaps of these glasses can miss those of real films by about 2 eV either way. Silica's is 9.9 eV against a measured 8.9 (Afanas'ev and Stesmans, 2000), and MgO's barriers on GaN are 2.3 eV for holes and 0.1 for electrons, against a measured 1.2 and 2.8 (Supardan and colleagues, 2019)."], "against_photoemission": "This very pair wasn't compared. In the check's Al₂O₃ on GaN, the insulator's conduction edge over the channel's valence edge is 0.13 eV above the median of 3 series of measurements (whose values span 0.8 eV), and the barrier for holes is within 0.1 eV of the median of 2 series of measurements (whose values span 0.8 eV). Nitrogen moves the valence edge, and this design may miss by another amount.", "quench_ps": 13.8, "partly_crystallised": false, "strongest_bragg_peak_of_the_cations": 0.325, "barriers_ev": {"electrons": 1.999, "holes": -0.016}, "r2scan_gap_at_one_k_point_ev": 0.854, "largest_force_left_ev_angstrom": 0.1, "structure_from_learned_potential": {"lattice_angstrom": [[9.567, 5.524, 0.0], [-9.567, 5.524, 0.0], [0.0, 0.0, 46.058]], "sites_fractional": [["Ga", 0.0035, 0.4956, 0.6067], ["Ga", 0.1657, 0.834, 0.6106], ["Ga", 0.9945, 0.9966, 0.6098], ["Ga", 0.1667, 0.3307, 0.6074], ["Ga", 0.3393, 0.6714, 0.609], ["Ga", 0.3307, 0.1649, 0.6071], ["Ga", 0.5019, 0.5042, 0.6102], ["Ga", 0.6689, 0.8332, 0.6067], ["Ga", 0.5015, 0.0026, 0.6076], ["Ga", 0.6705, 0.339, 0.6099], ["Ga", 0.8348, 0.6677, 0.6075], ["Ga", 0.83, 0.1631, 0.6065], ["N", 0.169, 0.6686, 0.596], ["N", 0.3319, 0.9968, 0.5949], ["N", 0.1629, 0.1624, 0.5943], ["N", 0.3326, 0.5015, 0.5956], ["N", 0.5026, 0.8369, 0.5944], ["N", 0.5016, 0.3341, 0.5952], ["N", 0.6685, 0.6666, 0.5943], ["N", 0.8338, 0.0001, 0.5939], ["N", 0.6668, 0.1708, 0.5948], ["N", 0.8373, 0.5005, 0.5953], ["N", 0.002, 0.8347, 0.595], ["N", 0.9982, 0.3277, 0.5939], ["Ga", 0.1676, 0.6679, 0.553], ["Ga", 0.3327, 0.9992, 0.5526], ["Ga", 0.1658, 0.1656, 0.5524], ["Ga", 0.3337, 0.5003, 0.553], ["Ga", 0.5002, 0.8338, 0.5522], ["Ga", 0.5005, 0.3337, 0.553], ["Ga", 0.6666, 0.6661, 0.5523], ["Ga", 0.8341, 0.0, 0.552], ["Ga", 0.6664, 0.1676, 0.5524], ["Ga", 0.8333, 0.4996, 0.5526], ["Ga", 0.0009, 0.8341, 0.5528], ["Ga", 0.9999, 0.3323, 0.5519], ["N", 0.0, 0.5, 0.5389], ["N", 0.1667, 0.8333, 0.5389], ["N", 0.0, 0.0, 0.5389], ["N", 0.1667, 0.3333, 0.5389], ["N", 0.3333, 0.6667, 0.5389], ["N", 0.3333, 0.1667, 0.5389], ["N", 0.5, 0.5, 0.5389], ["N", 0.6667, 0.8333, 0.5389], ["N", 0.5, 0.0, 0.5389], ["N", 0.6667, 0.3333, 0.5389], ["N", 0.8333, 0.6667, 0.5389], ["N", 0.8333, 0.1667, 0.5389], ["Ga", 0.0, 0.5, 0.4964], ["Ga", 0.1667, 0.8333, 0.4964], ["Ga", 0.0, 0.0, 0.4964], ["Ga", 0.1667, 0.3333, 0.4964], ["Ga", 0.3333, 0.6667, 0.4964], ["Ga", 0.3333, 0.1667, 0.4964], ["Ga", 0.5, 0.5, 0.4964], ["Ga", 0.6667, 0.8333, 0.4964], ["Ga", 0.5, 0.0, 0.4964], ["Ga", 0.6667, 0.3333, 0.4964], ["Ga", 0.8333, 0.6667, 0.4964], ["Ga", 0.8333, 0.1667, 0.4964], ["N", 0.1667, 0.6667, 0.4825], ["N", 0.3333, 1.0, 0.4825], ["N", 0.1667, 0.1667, 0.4825], ["N", 0.3333, 0.5, 0.4825], ["N", 0.5, 0.8333, 0.4825], ["N", 0.5, 0.3333, 0.4825], ["N", 0.6667, 0.6667, 0.4825], ["N", 0.8333, 1.0, 0.4825], ["N", 0.6667, 0.1667, 0.4825], ["N", 0.8333, 0.5, 0.4825], ["N", 0.0, 0.8333, 0.4825], ["N", 1.0, 0.3333, 0.4825], ["Ga", 0.1667, 0.6667, 0.44], ["Ga", 0.3333, 1.0, 0.44], ["Ga", 0.1667, 0.1667, 0.44], ["Ga", 0.3333, 0.5, 0.44], ["Ga", 0.5, 0.8333, 0.44], ["Ga", 0.5, 0.3333, 0.44], ["Ga", 0.6667, 0.6667, 0.44], ["Ga", 0.8333, 1.0, 0.44], ["Ga", 0.6667, 0.1667, 0.44], ["Ga", 0.8333, 0.5, 0.44], ["Ga", 0.0, 0.8333, 0.44], ["Ga", 1.0, 0.3333, 0.44], ["N", 0.0, 0.5, 0.4261], ["N", 0.1667, 0.8333, 0.4261], ["N", 0.0, 0.0, 0.4261], ["N", 0.1667, 0.3333, 0.4261], ["N", 0.3333, 0.6667, 0.4261], ["N", 0.3333, 0.1667, 0.4261], ["N", 0.5, 0.5, 0.4261], ["N", 0.6667, 0.8333, 0.4261], ["N", 0.5, 0.0, 0.4261], ["N", 0.6667, 0.3333, 0.4261], ["N", 0.8333, 0.6667, 0.4261], ["N", 0.8333, 0.1667, 0.4261], ["Ga", 0.0, 0.5, 0.3836], ["Ga", 0.1667, 0.8333, 0.3836], ["Ga", 0.0, 0.0, 0.3836], ["Ga", 0.1667, 0.3333, 0.3836], ["Ga", 0.3333, 0.6667, 0.3836], ["Ga", 0.3333, 0.1667, 0.3836], ["Ga", 0.5, 0.5, 0.3836], ["Ga", 0.6667, 0.8333, 0.3836], ["Ga", 0.5, 0.0, 0.3836], ["Ga", 0.6667, 0.3333, 0.3836], ["Ga", 0.8333, 0.6667, 0.3836], ["Ga", 0.8333, 0.1667, 0.3836], ["N", 0.1667, 0.6667, 0.3697], ["N", 0.3333, 1.0, 0.3697], ["N", 0.1667, 0.1667, 0.3697], ["N", 0.3333, 0.5, 0.3697], ["N", 0.5, 0.8333, 0.3697], ["N", 0.5, 0.3333, 0.3697], ["N", 0.6667, 0.6667, 0.3697], ["N", 0.8333, 1.0, 0.3697], ["N", 0.6667, 0.1667, 0.3697], ["N", 0.8333, 0.5, 0.3697], ["N", 0.0, 0.8333, 0.3697], ["N", 1.0, 0.3333, 0.3697], ["H", 0.3333, 1.0, 0.3476], ["H", 0.1667, 0.1667, 0.3476], ["H", 0.3333, 0.5, 0.3476], ["H", 0.5, 0.8333, 0.3476], ["H", 0.6667, 0.6667, 0.3476], ["H", 0.6667, 0.1667, 0.3476], ["H", 0.8333, 0.5, 0.3476], ["H", 0.0, 0.8333, 0.3476], ["H", 1.0, 0.3333, 0.3476], ["Ga", 0.9911, 0.4902, 0.9956], ["Ga", 0.1587, 0.8266, 0.0003], ["Ga", 0.9988, 0.9995, 0.0029], ["Ga", 0.1663, 0.3319, 0.0011], ["Ga", 0.3306, 0.6598, 0.9994], ["Ga", 0.3301, 0.1611, 0.0007], ["Ga", 0.496, 0.4951, 0.0008], ["Ga", 0.6598, 0.8358, 0.9986], ["Ga", 0.4894, 0.9912, 0.0003], ["Ga", 0.6627, 0.3278, 0.0002], ["Ga", 0.8317, 0.6632, 0.9987], ["Ga", 0.8324, 0.1639, 0.0014], ["N", 0.1582, 0.6582, 0.0118], ["N", 0.3258, 0.9933, 0.0145], ["N", 0.1658, 0.1647, 0.015], ["N", 0.3316, 0.4951, 0.0154], ["N", 0.4953, 0.8306, 0.0148], ["N", 0.4983, 0.3286, 0.0144], ["N", 0.6648, 0.6677, 0.0112], ["N", 0.8295, 0.9961, 0.014], ["N", 0.6609, 0.1596, 0.0127], ["N", 0.8291, 0.4956, 0.0126], ["N", 0.9948, 0.8295, 0.0145], ["N", 0.9974, 0.3317, 0.014], ["Ga", 0.1654, 0.6648, 0.0552], ["Ga", 0.3324, 0.9991, 0.0567], ["Ga", 0.1673, 0.1673, 0.057], ["Ga", 0.3333, 0.4997, 0.0569], ["Ga", 0.4993, 0.8327, 0.0565], ["Ga", 0.4998, 0.3328, 0.0566], ["Ga", 0.6668, 0.6673, 0.0554], ["Ga", 0.8324, 0.9992, 0.0567], ["Ga", 0.6656, 0.1656, 0.0562], ["Ga", 0.8338, 0.4998, 0.0556], ["Ga", 0.9996, 0.8325, 0.0568], ["Ga", 0.0004, 0.3343, 0.0563], ["N", 0.0, 0.5, 0.0703], ["N", 0.1667, 0.8333, 0.0703], ["N", 0.0, 0.0, 0.0703], ["N", 0.1667, 0.3333, 0.0703], ["N", 0.3333, 0.6667, 0.0703], ["N", 0.3333, 0.1667, 0.0703], ["N", 0.5, 0.5, 0.0703], ["N", 0.6667, 0.8333, 0.0703], ["N", 0.5, 0.0, 0.0703], ["N", 0.6667, 0.3333, 0.0703], ["N", 0.8333, 0.6667, 0.0703], ["N", 0.8333, 0.1667, 0.0703], ["Ga", 0.0, 0.5, 0.1128], ["Ga", 0.1667, 0.8333, 0.1128], ["Ga", 0.0, 0.0, 0.1128], ["Ga", 0.1667, 0.3333, 0.1128], ["Ga", 0.3333, 0.6667, 0.1128], ["Ga", 0.3333, 0.1667, 0.1128], ["Ga", 0.5, 0.5, 0.1128], ["Ga", 0.6667, 0.8333, 0.1128], ["Ga", 0.5, 0.0, 0.1128], ["Ga", 0.6667, 0.3333, 0.1128], ["Ga", 0.8333, 0.6667, 0.1128], ["Ga", 0.8333, 0.1667, 0.1128], ["N", 0.1667, 0.6667, 0.1267], ["N", 0.3333, 1.0, 0.1267], ["N", 0.1667, 0.1667, 0.1267], ["N", 0.3333, 0.5, 0.1267], ["N", 0.5, 0.8333, 0.1267], ["N", 0.5, 0.3333, 0.1267], ["N", 0.6667, 0.6667, 0.1267], ["N", 0.8333, 1.0, 0.1267], ["N", 0.6667, 0.1667, 0.1267], ["N", 0.8333, 0.5, 0.1267], ["N", 0.0, 0.8333, 0.1267], ["N", 1.0, 0.3333, 0.1267], ["Ga", 0.1667, 0.6667, 0.1692], ["Ga", 0.3333, 1.0, 0.1692], ["Ga", 0.1667, 0.1667, 0.1692], ["Ga", 0.3333, 0.5, 0.1692], ["Ga", 0.5, 0.8333, 0.1692], ["Ga", 0.5, 0.3333, 0.1692], ["Ga", 0.6667, 0.6667, 0.1692], ["Ga", 0.8333, 1.0, 0.1692], ["Ga", 0.6667, 0.1667, 0.1692], ["Ga", 0.8333, 0.5, 0.1692], ["Ga", 0.0, 0.8333, 0.1692], ["Ga", 1.0, 0.3333, 0.1692], ["N", 0.0, 0.5, 0.1831], ["N", 0.1667, 0.8333, 0.1831], ["N", 0.0, 0.0, 0.1831], ["N", 0.1667, 0.3333, 0.1831], ["N", 0.3333, 0.6667, 0.1831], ["N", 0.3333, 0.1667, 0.1831], ["N", 0.5, 0.5, 0.1831], ["N", 0.6667, 0.8333, 0.1831], ["N", 0.5, 0.0, 0.1831], ["N", 0.6667, 0.3333, 0.1831], ["N", 0.8333, 0.6667, 0.1831], ["N", 0.8333, 0.1667, 0.1831], ["Ga", 0.0, 0.5, 0.2256], ["Ga", 0.1667, 0.8333, 0.2256], ["Ga", 0.0, 0.0, 0.2256], ["Ga", 0.1667, 0.3333, 0.2256], ["Ga", 0.3333, 0.6667, 0.2256], ["Ga", 0.3333, 0.1667, 0.2256], ["Ga", 0.5, 0.5, 0.2256], ["Ga", 0.6667, 0.8333, 0.2256], ["Ga", 0.5, 0.0, 0.2256], ["Ga", 0.6667, 0.3333, 0.2256], ["Ga", 0.8333, 0.6667, 0.2256], ["Ga", 0.8333, 0.1667, 0.2256], ["N", 0.1667, 0.6667, 0.2395], ["N", 0.3333, 1.0, 0.2395], ["N", 0.1667, 0.1667, 0.2395], ["N", 0.3333, 0.5, 0.2395], ["N", 0.5, 0.8333, 0.2395], ["N", 0.5, 0.3333, 0.2395], ["N", 0.6667, 0.6667, 0.2395], ["N", 0.8333, 1.0, 0.2395], ["N", 0.6667, 0.1667, 0.2395], ["N", 0.8333, 0.5, 0.2395], ["N", 0.0, 0.8333, 0.2395], ["N", 1.0, 0.3333, 0.2395], ["H", 0.3333, 1.0, 0.2616], ["H", 0.1667, 0.1667, 0.2616], ["H", 0.3333, 0.5, 0.2616], ["H", 0.5, 0.8333, 0.2616], ["H", 0.6667, 0.6667, 0.2616], ["H", 0.6667, 0.1667, 0.2616], ["H", 0.8333, 0.5, 0.2616], ["H", 0.0, 0.8333, 0.2616], ["H", 1.0, 0.3333, 0.2616], ["Hf", 0.2956, 0.7877, 0.8816], ["N", 0.1725, 0.3281, 0.9596], ["O", 0.7303, 0.0445, 0.8606], ["Hf", 0.4896, 0.6614, 0.8854], ["O", 0.4589, 0.7255, 0.7508], ["N", 0.3764, 0.0479, 0.702], ["O", 0.9076, 0.0524, 0.8143], ["Al", 0.338, 0.0097, 0.663], ["N", 0.1569, 0.144, 0.908], ["Al", 0.7485, 0.9383, 0.8354], ["O", 0.5014, 0.4804, 0.862], ["Al", 0.6019, 0.0126, 0.8855], ["Al", 0.7702, 0.3033, 0.9354], ["O", 0.6846, 0.1686, 0.7018], ["O", 0.1692, 0.4903, 0.802], ["N", 0.2462, 0.4037, 0.7448], ["Al", 0.816, 0.5553, 0.8106], ["N", 0.3366, 0.6533, 0.8588], ["O", 0.7187, 0.6436, 0.8014], ["Al", 0.9965, 0.5702, 0.7297], ["N", 0.9468, 0.1994, 0.6962], ["Al", 0.3028, 0.5907, 0.7275], ["Al", 0.1315, 0.2947, 0.714], ["O", 0.4649, 0.6342, 0.6987], ["O", 0.6729, 0.8448, 0.6464], ["O", 0.4772, 0.3758, 0.7817], ["Al", 0.5401, 0.1158, 0.7239], ["N", 0.6738, 0.3432, 0.6534], ["Al", 0.6681, 0.1755, 0.6639], ["Al", 0.3137, 0.3044, 0.7675], ["O", 0.1761, 0.248, 0.7927], ["O", 0.1382, 0.8384, 0.7383], ["Hf", 0.6604, 0.4786, 0.8875], ["N", 0.3275, 0.1516, 0.9587], ["O", 0.1532, 0.979, 0.8102], ["O", 0.6523, 0.8952, 0.9596], ["Al", 0.1493, 0.6334, 0.7892], ["Al", 0.8452, 0.0361, 0.7771], ["Al", 0.0194, 0.3262, 0.9439], ["Al", 0.8418, 0.2001, 0.7276], ["Al", 0.3078, 0.983, 0.9445], ["O", 0.2787, 0.9559, 0.9075], ["O", 0.9915, 0.0095, 0.8653], ["N", 0.4988, 0.108, 0.8028], ["Hf", 0.0846, 0.9848, 0.7353], ["Al", 0.8037, 0.5258, 0.672], ["N", 0.9975, 0.6388, 0.8038], ["Al", 0.1182, 0.8065, 0.8178], ["Al", 0.149, 0.1447, 0.6624], ["O", 0.9417, 0.8415, 0.7038], ["Al", 0.4889, 0.3232, 0.6584], ["N", 0.2862, 0.8115, 0.8024], ["N", 0.355, 0.4858, 0.9078], ["O", 0.0392, 0.475, 0.6457], ["N", 0.5066, 0.491, 0.6495], ["Hf", 0.9736, 0.6132, 0.926], ["Al", 0.3412, 0.4913, 0.9463], ["Al", 0.3406, 0.1903, 0.7123], ["Al", 0.0334, 0.3408, 0.6686], ["O", 0.9677, 0.2514, 0.9098], ["N", 0.6968, 0.7731, 0.8565], ["O", 0.2052, 0.3377, 0.8486], ["O", 0.7063, 0.5781, 0.6959], ["Hf", 0.161, 0.6538, 0.6715], ["N", 0.1695, 0.8419, 0.6539], ["Al", 0.4874, 0.3107, 0.9461], ["N", 0.3645, 0.6529, 0.9607], ["Al", 0.2862, 0.512, 0.8326], ["N", 0.9565, 0.4496, 0.9539], ["O", 0.8645, 0.6721, 0.6475], ["O", 0.437, 0.9514, 0.9601], ["Al", 0.5208, 0.7652, 0.6698], ["O", 0.8782, 0.3801, 0.7346], ["Al", 0.1129, 0.3523, 0.7759], ["O", 0.0161, 0.0116, 0.9617], ["O", 0.8731, 0.6858, 0.959], ["Al", 0.5501, 0.2698, 0.7855], ["Al", 0.9828, 0.1136, 0.8952], ["Al", 0.7588, 0.4102, 0.7529], ["O", 0.8034, 0.4411, 0.9083], ["O", 0.799, 0.1426, 0.6478], ["O", 0.8529, 0.1782, 0.9605], ["O", 0.9476, 0.2223, 0.7628], ["O", 0.5037, 0.0346, 0.6488], ["O", 0.6821, 0.1276, 0.9175], ["Al", 0.8064, 0.6973, 0.7235], ["Al", 0.6232, 0.8521, 0.7302], ["O", 0.4581, 0.9612, 0.7451], ["Al", 0.761, 0.036, 0.936], ["O", 0.7317, 0.397, 0.7904], ["O", 0.6416, 0.3108, 0.9586], ["O", 0.6499, 0.9041, 0.6935], ["O", 0.1672, 0.4627, 0.6945], ["Al", 0.8165, 0.0051, 0.6687], ["N", 0.2835, 0.1441, 0.8562], ["N", 0.9805, 0.8163, 0.9061], ["O", 0.4663, 0.347, 0.6973], ["O", 0.6936, 0.7423, 0.7409], ["O", 0.4753, 0.4538, 0.9608], ["O", 0.2874, 0.1513, 0.7493], ["O", 0.7382, 0.524, 0.8462], ["O", 0.2943, 0.7388, 0.706], ["O", 0.4966, 0.3188, 0.9075], ["O", 0.9412, 0.9658, 0.76], ["Al", 0.6232, 0.604, 0.836], ["O", 0.3629, 0.7081, 0.6492], ["O", 0.137, 0.6493, 0.9057], ["O", 0.1747, 0.8497, 0.8554], ["N", 0.9755, 0.593, 0.6909], ["O", 0.4575, 0.9888, 0.8642], ["O", 0.1433, 0.8461, 0.959], ["O", 0.457, 0.5782, 0.8141], ["O", 0.145, 0.5919, 0.7503], ["Al", 0.146, 0.979, 0.8879], ["Hf", 0.4807, 0.928, 0.7878], ["Al", 0.1715, 0.1663, 0.9471], ["Al", 0.8214, 0.8178, 0.8895], ["Al", 0.2999, 0.8814, 0.7248], ["Hf", 0.3143, 0.3153, 0.8833], ["O", 0.8311, 0.9652, 0.9112], ["N", 0.4922, 0.8359, 0.9052], ["Al", 0.9905, 0.8288, 0.6664], ["Al", 0.5295, 0.5263, 0.6877], ["O", 0.8519, 0.5913, 0.7444], ["Hf", 0.3523, 0.0338, 0.8355], ["Hf", 0.1148, 0.1235, 0.8292], ["O", 0.1322, 0.2856, 0.6471], ["O", 0.7301, 0.0257, 0.7452], ["N", 0.3221, 0.1599, 0.6488], ["O", 0.6853, 0.6479, 0.9051], ["N", 0.1664, 0.1528, 0.702], ["Al", 0.4747, 0.8207, 0.9451], ["N", 0.9782, 0.9857, 0.6519], ["Al", 0.9886, 0.8557, 0.9451], ["O", 0.5925, 0.2611, 0.7466], ["N", 0.6509, 0.8877, 0.7971], ["Hf", 0.5838, 0.691, 0.7819]]}, "structure_after_r2scan": {"lattice_angstrom": [[9.567, 5.524, 0.0], [-9.567, 5.524, 0.0], [0.0, 0.0, 46.058]], "sites_fractional": [["Ga", 0.0043, 0.4973, 0.6072], ["Ga", 0.167, 0.8359, 0.6113], ["Ga", 0.9953, 0.9981, 0.6104], ["Ga", 0.167, 0.3318, 0.6079], ["Ga", 0.3407, 0.6733, 0.6097], ["Ga", 0.332, 0.1668, 0.6078], ["Ga", 0.5027, 0.5052, 0.6108], ["Ga", 0.6698, 0.8348, 0.6076], ["Ga", 0.5027, 0.0041, 0.6083], ["Ga", 0.6718, 0.3405, 0.6105], ["Ga", 0.8358, 0.6694, 0.6081], ["Ga", 0.8309, 0.1643, 0.6072], ["N", 0.1702, 0.6701, 0.5963], ["N", 0.3335, 0.9986, 0.5952], ["N", 0.1643, 0.1641, 0.5946], ["N", 0.3331, 0.5027, 0.596], ["N", 0.5038, 0.8386, 0.5948], ["N", 0.5028, 0.3353, 0.5954], ["N", 0.6694, 0.6684, 0.5947], ["N", 0.8345, 0.0014, 0.5943], ["N", 0.6678, 0.1719, 0.5951], ["N", 0.8382, 0.5022, 0.5955], ["N", 0.0031, 0.8362, 0.5953], ["N", 0.9988, 0.3293, 0.5942], ["Ga", 0.1678, 0.6682, 0.5533], ["Ga", 0.3328, 0.9993, 0.5529], ["Ga", 0.1658, 0.1657, 0.5527], ["Ga", 0.3337, 0.5005, 0.5533], ["Ga", 0.5004, 0.8341, 0.5526], ["Ga", 0.5007, 0.3339, 0.5532], ["Ga", 0.6667, 0.6663, 0.5527], ["Ga", 0.8341, 0.0, 0.5524], ["Ga", 0.6665, 0.1678, 0.5527], ["Ga", 0.8333, 0.4999, 0.5528], ["Ga", 0.001, 0.8343, 0.5531], ["Ga", 1.0, 0.3325, 0.5521], ["N", 0.0, 0.5, 0.5389], ["N", 0.1667, 0.8333, 0.5389], ["N", 0.0, 0.0, 0.5389], ["N", 0.1667, 0.3333, 0.5389], ["N", 0.3333, 0.6667, 0.5389], ["N", 0.3333, 0.1667, 0.5389], ["N", 0.5, 0.5, 0.5389], ["N", 0.6667, 0.8333, 0.5389], ["N", 0.5, 0.0, 0.5389], ["N", 0.6667, 0.3333, 0.5389], ["N", 0.8333, 0.6667, 0.5389], ["N", 0.8333, 0.1667, 0.5389], ["Ga", 0.0, 0.5, 0.4964], ["Ga", 0.1667, 0.8333, 0.4964], ["Ga", 0.0, 0.0, 0.4964], ["Ga", 0.1667, 0.3333, 0.4964], ["Ga", 0.3333, 0.6667, 0.4964], ["Ga", 0.3333, 0.1667, 0.4964], ["Ga", 0.5, 0.5, 0.4964], ["Ga", 0.6667, 0.8333, 0.4964], ["Ga", 0.5, 0.0, 0.4964], ["Ga", 0.6667, 0.3333, 0.4964], ["Ga", 0.8333, 0.6667, 0.4964], ["Ga", 0.8333, 0.1667, 0.4964], ["N", 0.1667, 0.6667, 0.4825], ["N", 0.3333, 1.0, 0.4825], ["N", 0.1667, 0.1667, 0.4825], ["N", 0.3333, 0.5, 0.4825], ["N", 0.5, 0.8333, 0.4825], ["N", 0.5, 0.3333, 0.4825], ["N", 0.6667, 0.6667, 0.4825], ["N", 0.8333, 1.0, 0.4825], ["N", 0.6667, 0.1667, 0.4825], ["N", 0.8333, 0.5, 0.4825], ["N", 0.0, 0.8333, 0.4825], ["N", 1.0, 0.3333, 0.4825], ["Ga", 0.1667, 0.6667, 0.44], ["Ga", 0.3333, 1.0, 0.44], ["Ga", 0.1667, 0.1667, 0.44], ["Ga", 0.3333, 0.5, 0.44], ["Ga", 0.5, 0.8333, 0.44], ["Ga", 0.5, 0.3333, 0.44], ["Ga", 0.6667, 0.6667, 0.44], ["Ga", 0.8333, 1.0, 0.44], ["Ga", 0.6667, 0.1667, 0.44], ["Ga", 0.8333, 0.5, 0.44], ["Ga", 0.0, 0.8333, 0.44], ["Ga", 1.0, 0.3333, 0.44], ["N", 0.0, 0.5, 0.4261], ["N", 0.1667, 0.8333, 0.4261], ["N", 0.0, 0.0, 0.4261], ["N", 0.1667, 0.3333, 0.4261], ["N", 0.3333, 0.6667, 0.4261], ["N", 0.3333, 0.1667, 0.4261], ["N", 0.5, 0.5, 0.4261], ["N", 0.6667, 0.8333, 0.4261], ["N", 0.5, 0.0, 0.4261], ["N", 0.6667, 0.3333, 0.4261], ["N", 0.8333, 0.6667, 0.4261], ["N", 0.8333, 0.1667, 0.4261], ["Ga", 0.0, 0.5, 0.3836], ["Ga", 0.1667, 0.8333, 0.3836], ["Ga", 0.0, 0.0, 0.3836], ["Ga", 0.1667, 0.3333, 0.3836], ["Ga", 0.3333, 0.6667, 0.3836], ["Ga", 0.3333, 0.1667, 0.3836], ["Ga", 0.5, 0.5, 0.3836], ["Ga", 0.6667, 0.8333, 0.3836], ["Ga", 0.5, 0.0, 0.3836], ["Ga", 0.6667, 0.3333, 0.3836], ["Ga", 0.8333, 0.6667, 0.3836], ["Ga", 0.8333, 0.1667, 0.3836], ["N", 0.1667, 0.6667, 0.3697], ["N", 0.3333, 1.0, 0.3697], ["N", 0.1667, 0.1667, 0.3697], ["N", 0.3333, 0.5, 0.3697], ["N", 0.5, 0.8333, 0.3697], ["N", 0.5, 0.3333, 0.3697], ["N", 0.6667, 0.6667, 0.3697], ["N", 0.8333, 1.0, 0.3697], ["N", 0.6667, 0.1667, 0.3697], ["N", 0.8333, 0.5, 0.3697], ["N", 0.0, 0.8333, 0.3697], ["N", 1.0, 0.3333, 0.3697], ["H", 0.3333, 1.0, 0.3476], ["H", 0.1667, 0.1667, 0.3476], ["H", 0.3333, 0.5, 0.3476], ["H", 0.5, 0.8333, 0.3476], ["H", 0.6667, 0.6667, 0.3476], ["H", 0.6667, 0.1667, 0.3476], ["H", 0.8333, 0.5, 0.3476], ["H", 0.0, 0.8333, 0.3476], ["H", 1.0, 0.3333, 0.3476], ["Ga", 0.9931, 0.4932, 0.9959], ["Ga", 0.1618, 0.8304, 0.0004], ["Ga", 0.0019, 0.0024, 0.003], ["Ga", 0.1693, 0.3355, 0.0013], ["Ga", 0.3335, 0.6633, 0.9996], ["Ga", 0.3335, 0.1649, 0.0008], ["Ga", 0.4988, 0.4983, 0.001], ["Ga", 0.6623, 0.839, 0.999], ["Ga", 0.4924, 0.9942, 0.0006], ["Ga", 0.6656, 0.3313, 0.0002], ["Ga", 0.8349, 0.6669, 0.9988], ["Ga", 0.8357, 0.1667, 0.0017], ["N", 0.1606, 0.6616, 0.012], ["N", 0.3288, 0.9966, 0.0147], ["N", 0.1688, 0.1679, 0.0152], ["N", 0.3347, 0.4985, 0.0157], ["N", 0.4982, 0.8339, 0.0151], ["N", 0.5014, 0.3317, 0.0146], ["N", 0.6677, 0.6709, 0.0115], ["N", 0.8325, 0.9988, 0.0143], ["N", 0.664, 0.1629, 0.0128], ["N", 0.8313, 0.4988, 0.0128], ["N", 0.9978, 0.8327, 0.0148], ["N", 0.0002, 0.3347, 0.0144], ["Ga", 0.1655, 0.6651, 0.0551], ["Ga", 0.3326, 0.9994, 0.0566], ["Ga", 0.1676, 0.1676, 0.057], ["Ga", 0.3335, 0.5, 0.0569], ["Ga", 0.4996, 0.8331, 0.0566], ["Ga", 0.5002, 0.3331, 0.0566], ["Ga", 0.6672, 0.6678, 0.0553], ["Ga", 0.8326, 0.9994, 0.0566], ["Ga", 0.6657, 0.1659, 0.056], ["Ga", 0.8339, 0.5001, 0.0556], ["Ga", 0.9998, 0.8328, 0.0567], ["Ga", 0.0007, 0.3348, 0.0563], ["N", 0.0, 0.5, 0.0703], ["N", 0.1667, 0.8333, 0.0703], ["N", 0.0, 0.0, 0.0703], ["N", 0.1667, 0.3333, 0.0703], ["N", 0.3333, 0.6667, 0.0703], ["N", 0.3333, 0.1667, 0.0703], ["N", 0.5, 0.5, 0.0703], ["N", 0.6667, 0.8333, 0.0703], ["N", 0.5, 0.0, 0.0703], ["N", 0.6667, 0.3333, 0.0703], ["N", 0.8333, 0.6667, 0.0703], ["N", 0.8333, 0.1667, 0.0703], ["Ga", 0.0, 0.5, 0.1128], ["Ga", 0.1667, 0.8333, 0.1128], ["Ga", 0.0, 0.0, 0.1128], ["Ga", 0.1667, 0.3333, 0.1128], ["Ga", 0.3333, 0.6667, 0.1128], ["Ga", 0.3333, 0.1667, 0.1128], ["Ga", 0.5, 0.5, 0.1128], ["Ga", 0.6667, 0.8333, 0.1128], ["Ga", 0.5, 0.0, 0.1128], ["Ga", 0.6667, 0.3333, 0.1128], ["Ga", 0.8333, 0.6667, 0.1128], ["Ga", 0.8333, 0.1667, 0.1128], ["N", 0.1667, 0.6667, 0.1267], ["N", 0.3333, 1.0, 0.1267], ["N", 0.1667, 0.1667, 0.1267], ["N", 0.3333, 0.5, 0.1267], ["N", 0.5, 0.8333, 0.1267], ["N", 0.5, 0.3333, 0.1267], ["N", 0.6667, 0.6667, 0.1267], ["N", 0.8333, 1.0, 0.1267], ["N", 0.6667, 0.1667, 0.1267], ["N", 0.8333, 0.5, 0.1267], ["N", 0.0, 0.8333, 0.1267], ["N", 1.0, 0.3333, 0.1267], ["Ga", 0.1667, 0.6667, 0.1692], ["Ga", 0.3333, 1.0, 0.1692], ["Ga", 0.1667, 0.1667, 0.1692], ["Ga", 0.3333, 0.5, 0.1692], ["Ga", 0.5, 0.8333, 0.1692], ["Ga", 0.5, 0.3333, 0.1692], ["Ga", 0.6667, 0.6667, 0.1692], ["Ga", 0.8333, 1.0, 0.1692], ["Ga", 0.6667, 0.1667, 0.1692], ["Ga", 0.8333, 0.5, 0.1692], ["Ga", 0.0, 0.8333, 0.1692], ["Ga", 1.0, 0.3333, 0.1692], ["N", 0.0, 0.5, 0.1831], ["N", 0.1667, 0.8333, 0.1831], ["N", 0.0, 0.0, 0.1831], ["N", 0.1667, 0.3333, 0.1831], ["N", 0.3333, 0.6667, 0.1831], ["N", 0.3333, 0.1667, 0.1831], ["N", 0.5, 0.5, 0.1831], ["N", 0.6667, 0.8333, 0.1831], ["N", 0.5, 0.0, 0.1831], ["N", 0.6667, 0.3333, 0.1831], ["N", 0.8333, 0.6667, 0.1831], ["N", 0.8333, 0.1667, 0.1831], ["Ga", 0.0, 0.5, 0.2256], ["Ga", 0.1667, 0.8333, 0.2256], ["Ga", 0.0, 0.0, 0.2256], ["Ga", 0.1667, 0.3333, 0.2256], ["Ga", 0.3333, 0.6667, 0.2256], ["Ga", 0.3333, 0.1667, 0.2256], ["Ga", 0.5, 0.5, 0.2256], ["Ga", 0.6667, 0.8333, 0.2256], ["Ga", 0.5, 0.0, 0.2256], ["Ga", 0.6667, 0.3333, 0.2256], ["Ga", 0.8333, 0.6667, 0.2256], ["Ga", 0.8333, 0.1667, 0.2256], ["N", 0.1667, 0.6667, 0.2395], ["N", 0.3333, 1.0, 0.2395], ["N", 0.1667, 0.1667, 0.2395], ["N", 0.3333, 0.5, 0.2395], ["N", 0.5, 0.8333, 0.2395], ["N", 0.5, 0.3333, 0.2395], ["N", 0.6667, 0.6667, 0.2395], ["N", 0.8333, 1.0, 0.2395], ["N", 0.6667, 0.1667, 0.2395], ["N", 0.8333, 0.5, 0.2395], ["N", 0.0, 0.8333, 0.2395], ["N", 1.0, 0.3333, 0.2395], ["H", 0.3333, 1.0, 0.2616], ["H", 0.1667, 0.1667, 0.2616], ["H", 0.3333, 0.5, 0.2616], ["H", 0.5, 0.8333, 0.2616], ["H", 0.6667, 0.6667, 0.2616], ["H", 0.6667, 0.1667, 0.2616], ["H", 0.8333, 0.5, 0.2616], ["H", 0.0, 0.8333, 0.2616], ["H", 1.0, 0.3333, 0.2616], ["Hf", 0.3021, 0.7952, 0.8817], ["N", 0.1787, 0.3351, 0.96], ["O", 0.7383, 0.0545, 0.8615], ["Hf", 0.4983, 0.6707, 0.8858], ["O", 0.4646, 0.734, 0.7515], ["N", 0.3786, 0.0532, 0.7027], ["O", 0.9142, 0.0634, 0.8151], ["Al", 0.3406, 0.0131, 0.6637], ["N", 0.1636, 0.153, 0.9084], ["Al", 0.7563, 0.9481, 0.8362], ["O", 0.5106, 0.4891, 0.8621], ["Al", 0.6088, 0.0215, 0.8861], ["Al", 0.7756, 0.3122, 0.935], ["O", 0.6876, 0.1748, 0.7025], ["O", 0.1791, 0.5013, 0.8025], ["N", 0.2517, 0.4111, 0.7449], ["Al", 0.8257, 0.5663, 0.8109], ["N", 0.3451, 0.6619, 0.8597], ["O", 0.7272, 0.6538, 0.8017], ["Al", 0.0043, 0.5864, 0.731], ["N", 0.9493, 0.2042, 0.697], ["Al", 0.3097, 0.5995, 0.7286], ["Al", 0.135, 0.3018, 0.7143], ["O", 0.466, 0.6378, 0.699], ["O", 0.6747, 0.8494, 0.6471], ["O", 0.4825, 0.3849, 0.7818], ["Al", 0.544, 0.1231, 0.7247], ["N", 0.6768, 0.3469, 0.6539], ["Al", 0.6714, 0.1794, 0.6647], ["Al", 0.3183, 0.3113, 0.7679], ["O", 0.1822, 0.2579, 0.7931], ["O", 0.1397, 0.8403, 0.7385], ["Hf", 0.6686, 0.4884, 0.8875], ["N", 0.3336, 0.1582, 0.959], ["O", 0.1578, 0.9882, 0.8111], ["O", 0.6562, 0.9014, 0.9605], ["Al", 0.1596, 0.6447, 0.7898], ["Al", 0.8513, 0.0471, 0.7781], ["Al", 0.0242, 0.3318, 0.9444], ["Al", 0.8475, 0.2109, 0.7285], ["Al", 0.3135, 0.9891, 0.9447], ["O", 0.286, 0.964, 0.908], ["O", 0.9956, 0.0169, 0.8661], ["N", 0.5076, 0.1187, 0.8037], ["Hf", 0.0879, 0.9902, 0.7359], ["Al", 0.8068, 0.5311, 0.6727], ["N", 0.0075, 0.6489, 0.8042], ["Al", 0.1258, 0.8169, 0.8181], ["Al", 0.1512, 0.1486, 0.663], ["O", 0.945, 0.8482, 0.7042], ["Al", 0.4919, 0.3267, 0.6591], ["N", 0.2954, 0.8244, 0.803], ["N", 0.3658, 0.4948, 0.9082], ["O", 0.0369, 0.4775, 0.6464], ["N", 0.5086, 0.4936, 0.65], ["Hf", 0.9813, 0.6212, 0.9257], ["Al", 0.3473, 0.4981, 0.9463], ["Al", 0.3425, 0.1955, 0.7129], ["Al", 0.0328, 0.3432, 0.669], ["O", 0.9731, 0.2593, 0.9102], ["N", 0.7057, 0.7827, 0.8572], ["O", 0.2151, 0.3475, 0.8489], ["O", 0.709, 0.5839, 0.6964], ["Hf", 0.1629, 0.6547, 0.6725], ["N", 0.1724, 0.846, 0.6544], ["Al", 0.4931, 0.3177, 0.9458], ["N", 0.3701, 0.6587, 0.9611], ["Al", 0.295, 0.5217, 0.833], ["N", 0.959, 0.4541, 0.9545], ["O", 0.867, 0.6759, 0.6478], ["O", 0.4412, 0.9563, 0.9607], ["Al", 0.5243, 0.7713, 0.6707], ["O", 0.8851, 0.3917, 0.7351], ["Al", 0.12, 0.3628, 0.7764], ["O", 0.0237, 0.0168, 0.9623], ["O", 0.8792, 0.6922, 0.9595], ["Al", 0.5568, 0.2803, 0.7862], ["Al", 0.9892, 0.122, 0.8958], ["Al", 0.7646, 0.4196, 0.7534], ["O", 0.8109, 0.4497, 0.9083], ["O", 0.8029, 0.1479, 0.6483], ["O", 0.8616, 0.1814, 0.9614], ["O", 0.9532, 0.2339, 0.7639], ["O", 0.5066, 0.039, 0.6494], ["O", 0.6878, 0.1349, 0.9186], ["Al", 0.8088, 0.7043, 0.7238], ["Al", 0.6299, 0.8634, 0.7316], ["O", 0.4622, 0.9684, 0.7456], ["Al", 0.7661, 0.0417, 0.9366], ["O", 0.7382, 0.4075, 0.7909], ["O", 0.6469, 0.3175, 0.9588], ["O", 0.6551, 0.9099, 0.6945], ["O", 0.167, 0.4677, 0.6944], ["Al", 0.8225, 0.0124, 0.6701], ["N", 0.2852, 0.1471, 0.8574], ["N", 0.9893, 0.8232, 0.9063], ["O", 0.4698, 0.3514, 0.698], ["O", 0.6992, 0.7521, 0.7415], ["O", 0.4802, 0.4589, 0.9614], ["O", 0.29, 0.1565, 0.7498], ["O", 0.7498, 0.5367, 0.8466], ["O", 0.2984, 0.7448, 0.7064], ["O", 0.5052, 0.3273, 0.9076], ["O", 0.9474, 0.9775, 0.7603], ["Al", 0.6336, 0.6153, 0.8365], ["O", 0.3662, 0.7127, 0.6497], ["O", 0.147, 0.6584, 0.9069], ["O", 0.1821, 0.8565, 0.8558], ["N", 0.9801, 0.6037, 0.6918], ["O", 0.4651, 0.0007, 0.8653], ["O", 0.1493, 0.852, 0.9595], ["O", 0.4658, 0.5889, 0.8149], ["O", 0.1525, 0.601, 0.751], ["Al", 0.1556, 0.9892, 0.888], ["Hf", 0.4894, 0.9403, 0.7885], ["Al", 0.1776, 0.1733, 0.9472], ["Al", 0.831, 0.8275, 0.8896], ["Al", 0.3037, 0.8868, 0.7257], ["Hf", 0.3234, 0.3245, 0.8834], ["O", 0.839, 0.9725, 0.9124], ["N", 0.4997, 0.8445, 0.9057], ["Al", 0.9939, 0.8317, 0.6671], ["Al", 0.5316, 0.5305, 0.6882], ["O", 0.8554, 0.6011, 0.7452], ["Hf", 0.3588, 0.042, 0.8361], ["Hf", 0.1199, 0.1324, 0.8298], ["O", 0.132, 0.2879, 0.6474], ["O", 0.7346, 0.0373, 0.7463], ["N", 0.3245, 0.1636, 0.6494], ["O", 0.6956, 0.6563, 0.9058], ["N", 0.169, 0.1585, 0.7025], ["Al", 0.4792, 0.8263, 0.9453], ["N", 0.9808, 0.989, 0.6525], ["Al", 0.9947, 0.8616, 0.9451], ["O", 0.5985, 0.2689, 0.7473], ["N", 0.6589, 0.897, 0.798], ["Hf", 0.591, 0.7006, 0.7827]]}, "definitions": "The barrier for holes is the channel's valence edge less the insulator's, and that for electrons is the insulator's conduction edge less the channel's. By our own rule, the glass's valence edge passes over one filled level for every 20 anions, which in oxides usually puts it 0.2 to 0.7 eV under the highest, and with nitrogen can put it further. Its conduction edge passes over up to as many empty levels that are spread over fewer than ten atoms.", "run_times": ["r²SCAN and HSE06 on the channel's crystal (4 atoms): 11 s on 16 vCPUs (Intel Xeon).", "melt, quench and vibrations of the glass with PET-MAD, 6 runs (122 atoms): 2,250 to 2,827 s each on 4 vCPUs (AMD EPYC).", "r²SCAN relaxation of the glass in the DFT code, 6 runs (122 atoms): 107 to 563 s each on 16 vCPUs (AMD EPYC, Intel Xeon).", "levels of the glass in the DFT code, once with HSE06 and twice with dielectric-dependent PBE0, 6 runs (122 atoms): 237 to 898 s each on 16 vCPUs (AMD EPYC, Intel Xeon).", "melt and quench of the insulator on the channel with PET-MAD, 10 runs (305 atoms): 1,563 to 2,465 s each on 16 vCPUs (AMD EPYC).", "r²SCAN relaxation of the stack in the DFT code, 10 runs (395 atoms): 376 to 1,058 s each on 16 vCPUs (AMD EPYC, Intel Xeon)."]}